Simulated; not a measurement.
{"formula": "Y10Ge3Se7", "space_group": "C2/m", "property": "electric field gradients and quadrupole couplings", "method": {"name": "r²SCAN", "program": "dft", "known_error": "In our tests on 74 crystals, 83 quadrupole couplings of various elements lay typically 10% from the measured ones, and within 25% four times in five, though small ones can be far off."}, "notes": ["The gradients are for atoms at rest. Vzz is the tensor's principal value of largest size. A coupling is the size of eQVzz/h, for the isotope's tabulated quadrupole moment Q (Stone, IAEA, INDC(NDS)-0833, 2021). A site's number counts its element's sites in the structure's order."], "caution": "Some of these results are doubtful; see the notes after them.", "structure": {"cell": {"a": 7.116, "b": 20.509, "c": 7.133, "beta": 109.64}, "sites": [["Y", "4i", 0.2433, 0, 0.7595], ["Y", "8j", 0.2498, 0.2027, 0.737], ["Y", "8j", 0.2504, 0.0997, 0.2496], ["Ge", "2a", 0, 0, 0], ["Ge", "4h", 0, 0.302, 0.5], ["Se", "2d", 0, 0.5, 0.5], ["Se", "4g", 0, 0.2002, 0], ["Se", "4g", 0, 0.399, 0], ["Se", "4h", 0, 0.0989, 0.5]], "relaxed_in": "r²SCAN", "starting_structure": "a guess, made by putting other elements into another crystal's structure, and relaxing or resizing it with learned potentials"}, "values": {"sites": {"Y1": {"Vzz_1e21_V_per_m2": -3.48, "asymmetry": 0.03}, "Y2": {"Vzz_1e21_V_per_m2": 3.84, "asymmetry": 0.33}, "Y3": {"Vzz_1e21_V_per_m2": -8.31, "asymmetry": 0.05}, "Ge1": {"Vzz_1e21_V_per_m2": -3.12, "asymmetry": 0.18, "Vzz_axis": "towards a neighbouring Y", "isotope": "73Ge", "quadrupole_coupling_size_MHz": 14.8, "highest_NQR_line_MHz": 2.46}, "Ge2": {"Vzz_1e21_V_per_m2": -1.37, "asymmetry": 0.24, "Vzz_axis": "towards a neighbouring Y", "isotope": "73Ge", "quadrupole_coupling_size_MHz": 6.48, "highest_NQR_line_MHz": 1.07}, "Se1": {"Vzz_1e21_V_per_m2": 4.46, "asymmetry": 0.09}, "Se2": {"Vzz_1e21_V_per_m2": 2.64, "asymmetry": 0.44}, "Se3": {"Vzz_1e21_V_per_m2": -1.73, "asymmetry": 0.11}, "Se4": {"Vzz_1e21_V_per_m2": 0.88, "asymmetry": 0.34}}}, "ground_state": {"method": "r²SCAN", "program": "dft", "energy_above_hull_meV_per_atom": 0, "magnetic_order": "none"}, "notes_on_the_results": {"notes": ["At Ge2, a coarser mesh of k-points changes the gradient by 8%.", "By Löwdin's projections, Ge1's p orbital along the axis of Vzz holds 1.18 electrons, and the two across it 1.14 each on average; Ge2's p orbital along the axis of Vzz holds 1.16 electrons, and the two across it 1.15 each on average. These counts move charge from anions to cations, so they compare only between sites with like neighbours, and to about 0.03 electron. In our tests an imbalance of under 0.2 electron followed the gradient poorly.", "At Y1, Y2, Y3, Se1, Se2, Se3 and Se4, a coarser mesh of k-points may change the gradient by up to a quarter, or by 0.04 × 10²¹ V/m² where it is small."]}, "run_times": {"this_property": ["r²SCAN single point with electric field gradients, 2 runs (20 atoms): 41 s (240 k-points) and 85 s (450 k-points) on 16 vCPUs (Intel Xeon).", "r²SCAN single point (20 atoms, 240 k-points): 70 s on 16 vCPUs (Intel Xeon).", "Together these used 52 vCPU-minutes."]}}